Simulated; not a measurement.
{"formula": "Hf2SbTe2", "space_group": "P2_1/m", "property": "optical response and colour of a metal", "method": {"name": "r²SCAN+rVV10", "program": "dft", "known_error": "In our tests on 21 metals, its reflectance near 633 nm missed the measured one by 4 percentage points in the median, but by 19 to 28 in copper, TiN and AuAl₂, and in an earlier test by 38 in VN."}, "notes": ["The spectrum is that of independent particles, without local fields or spin–orbit coupling. The free electrons' damping isn't calculated, but taken as 0.1 eV. The transitions between bands are smeared by 0.1 eV, and their lifetimes, which would smooth peaks and dips, are left out.", "A reflectance is a flat surface's at normal incidence, and the colour is that of its mirror reflection in daylight. They and ε are means over polarisations. The film is free-standing and has that mean ε, and the sunlight is AM1.5G. The sphere is far smaller than the wavelength, and a value for a range is a mean over photon energy.", "The lowest plasmon is taken as the first energy at which ε₁ rises through zero with an ε₂ under 2, or under 5 if that zero is sharp. The strongest peak of energy loss can lie far higher. Over 8 eV ε₁ often grazes zero, so the plasmon can be many eV wide, and another zero could have counted. Its energy hasn't been tested against measurement."], "structure": {"cell": {"a": 7.086, "b": 4.002, "c": 10.171, "beta": 104.45}, "sites": [["Hf", "2e", 0.129, 0.25, 0.1578], ["Hf", "2e", 0.256, 0.25, 0.4941], ["Sb", "2e", 0.9934, 0.25, 0.6739], ["Te", "2e", 0.5297, 0.25, 0.3245], ["Te", "2e", 0.7362, 0.25, 0.9992]], "relaxed_in": "r²SCAN+rVV10", "starting_structure": "a calculated one from the Alexandria database"}, "values": {"unscreened_plasma_energy_of_free_electrons_eV": 2.8, "least_unscreened_plasma_energy_over_polarisations_eV": 1.73, "polarisation_of_plasmon_and_onset": "in the direction in which the crystal conducts best", "lowest_plasmon_eV": 17.35, "interband_onset_eV": null, "reflectance_percent": {"450 nm": 36, "550 nm": 40, "633 nm": 38, "650 nm": 38}, "permittivity_at_633_nm": {"ε1": 7.9, "ε2": 11}, "interband_ε2": {"0.5 eV": 24, "0.75 eV": 18, "1 eV": 16, "1.25 eV": 15, "1.5 eV": 10, "2 eV": 11, "3 eV": 9.9, "5 eV": 8.8}, "colour_CIELAB": {"L*": 69, "a*": -1, "b*": 3, "C*": 3}, "sunlight_absorbed_by_an_opaque_piece_percent": 58, "daylight_through_a_10_nm_film_percent": 36, "width_of_hyperbolic_range_eV": 0.0, "absorption_of_a_small_sphere_in_water_um2_per_um3": {"400 to 700 nm": 15, "700 to 1350 nm": 7.9}, "mean_interband_ε2_from_800_to_2500_nm": 16}, "ground_state": {"method": "r²SCAN+rVV10", "program": "dft", "energy_above_hull_meV_per_atom": 43, "magnetic_order": "none"}, "notes_on_the_results": {"notes": ["The free electrons' plasma energy is 2.80 eV (3.9 along b, 2.4 nearly perpendicular to the bc plane and 1.7 at 6° from c). The plasmon is given for light polarised in the direction in which the crystal conducts best. That polarisation's ε₁ first rises through zero at 0.92 eV, but with an ε₂ of 15 that is too damped to count as a plasmon. The lowest zero that is sharp, or has little loss, is the plasmon at 17.35 eV.", "Up to 8 eV, the mean ε₂ of the transitions between bands has a local peak of 12 at 2.2 eV. For light polarised in the direction in which the crystal conducts best, the ε₂ of the transitions between bands is already over 1 at 0.3 eV, the lowest energy that is looked at, so no onset is given. A clear window, in which it stays under 1 just above the plasmon, is looked for only where the plasmon lies under 5 eV.", "At 633 nm, depending on the polarisation, the reflectance runs from 35 to 42%, a contrast of 7 points.", "The absorption of a small sphere of it in water has no strong, clear peak between 0.5 and 5 eV, but rises to 43 μm² per μm³ by 5 eV. The sphere's plasmon needs ε₁ near −3.5 and a small ε₂.", "From 6.04 eV to 6.68 eV, ε₁ is negative for one polarisation and positive for another, and that is the widest of several such stretches. But to count as hyperbolic it has to be larger in size than ε₂ in both, and no such range is 0.05 eV wide. Within that stretch it comes nearest at 6.18 eV, where ε is −0.57 + 10i at 26° from a and 0.54 + 9.2i at 12° from c."]}, "run_times": {"this_property": ["r²SCAN+rVV10 single point with independent-particle optics (10 atoms, 216 k-points, 108-point k-mesh for the optics, 197 bands, k·p interpolation between the k-points): 85 s on 16 vCPUs (Intel Xeon)."]}}